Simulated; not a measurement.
{"formula": "Zr2Ru4Ga3", "space_group": "C2/m", "property": "plasma frequency and Fermi velocity", "method": {"name": "r²SCAN", "program": "The DFT code and BoltzTraP2 26.3.1", "known_error": "In our tests on 28 metals, its plasma frequencies missed the measured ones by 13% in the median and were mostly too high, most of all in the magnets Fe and FeSn, at 1.7 and 2.6 times the measured."}, "notes": ["BoltzTraP2 interpolated the bands from 1132 irreducible k-points. The sums over the Fermi surface are at 300 K, without spin–orbit coupling. The plasma frequency is Drude's, unscreened. All electrons are taken to have one mean free path λ, which isn't calculated. Correlations that make electrons heavier are left out.", "These are the figures of the magnetic order that is given, and can change much with that order."], "caution": "The crystal's structure or ground state is in some doubt; see the notes after the results.", "structure": {"cell": {"a": 7.997, "b": 4.354, "c": 8.061, "beta": 97.01}, "sites": [["Zr", "4i", 0.3112, 0, 0.7744], ["Ru", "4i", 0.039, 0, 0.3507], ["Ru", "4i", 0.349, 0, 0.1075], ["Ga", "2a", 0, 0, 0], ["Ga", "4i", 0.3595, 0, 0.4223]], "relaxed_in": "r²SCAN", "starting_structure": "a calculated one from the Alexandria database"}, "values": {"plasma_frequency_eV": 2.38, "rms_fermi_velocity_1e5_m_per_s": 2.99, "resistivity_times_mean_free_path_1e-16_ohm_m2": 29.7, "lowest_plasma_frequency_eV": 1.62, "highest_plasma_frequency_eV": 2.94, "resistivity_times_mean_free_path_along_best_axis_1e-16_ohm_m2": 23.1, "resistivity_times_mean_free_path_along_worst_axis_1e-16_ohm_m2": 54.9, "spin_polarisation_of_current_percent": 17}, "ground_state": {"method": "r²SCAN", "program": "dft", "energy_above_hull_meV_per_atom": 65, "magnetic_order": "ferromagnetic", "kind_of_order_is_decided_in_this_method": false}, "notes_on_the_results": {"notes": ["The plasma frequency is 2.94 eV along b, 2.38 at 12° from [10−1] and 1.62 at 13° from [101], with a root mean square of 2.38.", "The resistivity times λ is 23.1 × 10⁻¹⁶ Ω m² along b, 25.4 at 13° from [10−1] and 54.9 at 14° from [101], with a harmonic mean of 29.7.", "The mean plasma frequency is 1.82 eV for the majority spin and 1.53 eV for the minority spin, which add in squares. In these sums the two spins have 0.29 and 0.08 states per eV and atom, with root-mean-square velocities of 2.59 and 4.10 × 10⁵ m/s. With one relaxation time, the current's spin polarisation is 17%, in favour of the majority spin.", "The remaining notes are on the crystal's structure and ground state.", "The magnetic order is undecided, since the lowest states are too close to rank with confidence. DFT often gives a metal weak moments that the real one lacks, so this one's may not be real."]}, "run_times": {"this_property": ["r²SCAN single point with band energies, 6 runs (9 atoms, 640 k-points, spin-polarised): from 28 s (bands at 424 k-points) to 82 s (bands at 320 k-points) on 16 vCPUs, summing to 4.5 min.", "BoltzTraP2, band interpolation and Boltzmann transport, 3 runs (9 atoms, 9 bands): from 3 s (163 irreducible k-points) to 10 s (1,132 irreducible k-points) on 4 vCPUs (AMD EPYC), summing to 17 s.", "Together these used 72 vCPU-minutes."]}}